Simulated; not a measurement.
{"series": "Guests making the same hops into vacancies of amorphous NbN, in which only the guest changes", "guest": "Na", "host": "amorphous NbN", "what": "One Na atom on a site of Nb, hopping into a vacancy of that site's element beside it. A real glass needn't diffuse by vacancies, which can close up, above all when it's warm.", "method": "Plane-wave PAW DFT in our DFT code, in neutral cells at the host's own lattice, with a Gaussian smearing of 0.1 eV and no vibrational terms. r²SCAN relaxed the atoms to about 0.025 eV/Å, and ran climbing-image elastic bands to 0.06, at the one k-point (¼, ¼, ¼) and without the program's default test that a top has only one unstable direction. Its energies are single points with a search for lower electronic states, on a shifted 2×2×2 mesh, with a smooth cutoff centred on 510 eV, and are extrapolated to no smearing. PBEsol and RPBE have the same structures, scaled to the host's volume in that functional, with no relaxation or search of their own, so a very low barrier can come out negative. They start from r²SCAN's state, or for a foreign guest from V to Ni afresh, with a moment on it.", "search": "The learned potential PET-MAD-S 1.6 tried 24 random vacancies, each with up to three of its nearest like atoms. 23 stayed open at both ends of a hop with a barrier, and each took its easiest such hop. r²SCAN ran 12 of them for the host's own atom, and these are among those that it confirmed. So they aren't a fair sample of all its sites, and probably favour that atom over a guest. A guest starts from that atom's band. The potential also relaxed three bowed paths for it, and r²SCAN ran the lowest that went another way, if that was about as low. Other neighbours' hops, and the vacancy's way back round the guest, weren't tried.", "definitions": "The substitution energy is that of exchanging a host atom for the guest, with both elements as reservoirs. It and the binding count from any lower state to which the host relaxed once its atom was put back (host_settled_by_eV). A vacancy's formation energy is against its own element too. The binding is positive where the guest makes the vacancy cheaper to form. The barrier is the path's top over its start. The activation over the host's own atom is the guest's barrier, less that atom's on the same hop and less the binding. An element's reference is its crystal, relaxed in each functional: body-centred cubic Na; body-centred cubic Nb. A rate is (kT/h) exp(−barrier/kT), with that prefactor assumed, for a guest that is already at the start. It ignores the hop back, and so is no rate of diffusion. Neighbours lie within 0.45 Å of the sum of the two covalent radii. Charges and volumes are Bader's, and are null where the program warned of unstable basins at or beside the guest, and for Be, whose charges proved erratic. Moments are Hirshfeld's, and in a host that is otherwise no magnet a small one on the cell alone may be an artefact. atoms_near lists those within 3.6 Å of the guest, by their x, y and z from it in Å. band is at the one k-point, and gives each image's distance of the guest from its start in Å, and its energy in eV. Of the other bands, an unfinished one was usually stopped as too high, so its top is no saddle, and one to no well ends under 0.05 eV below its top. band's_warnings are the program's own codes. estimated_change_at_a_relaxed_volume_eV comes from the pressures and the bulk modulus, and isn't included in any value.", "lab_check": "This sort of host hasn't been checked. In metallic glasses, changes between guests in the main method's mean activation over the host's own atom missed those in measured activation energies of diffusion by 105% of their size.", "known_errors": "Sites differ, and one guest's barriers in one host scatter by a median 60% of their mean. A missed path leaves a barrier too high. Twice as many bowed paths from another seed moved 48 barriers by a mean of 0.000 eV (0.0% of their mean size). Going from the one k-point to the mesh moved 1309 barriers of voids and vacancies by a mean of 0.05 eV (5% of their mean size), and a 3×3×3 mesh then moved 16 voids' barriers by a mean of 0.02 eV (1% of their mean size). VASP's r²SCAN, on the same structures, differed from 23 barriers by a mean of 0.005 eV (0.5% of their mean size). The test of a top's order left 13 voids' barriers unchanged, 12 of them in metallic glasses. Three more, in trial cells of nitrides, gave no comparison, as the repeat found a lower start. No larger cell was tried.", "the_host": {"cells": "3 periodic cells with no surface, chosen from four or five for a low energy and no strong Bragg peak, though so small a cell can be partly ordered or demixed. Learned potentials quenched them from the melt (NEP89, under 1 GPa, at about 100 K/ps; PET-MAD-S 1.6 at about 200 K/ps), with springs to keep hot anions from pairing. The learned PET-MAD-S 1.6 annealed each briefly and kept whichever of 500 or more local disturbances, swaps of unlike atoms among them, lowered it, and r²SCAN relaxed it to about zero stress. Such a glass can still settle further, and a deposited film can be more porous, less pure or crystalline.", "atoms_in_a_cell": {"N": 56, "Nb": 56}, "in_r²SCAN_without_spin": {"density_g_cm3": 7.47, "one_cell's_rough_bulk_modulus_GPa": 240, "states_at_the_Fermi_level_per_eV_and_atom": 0.36, "mean_Bader_charges_e": {"N": -1.64, "Nb": 1.64}}}, "over_the_hops": {"on_Nb_sites": {"substitution_energy_eV": {"count": 4, "mean": {"r²SCAN": 1.47, "PBEsol": 1.89, "RPBE": 1.54}, "r²SCAN's_range": [0.91, 2.15], "r²SCAN's_standard_error": 0.26, "methods'_agreement_beyond_0.05_eV": {"on_each_member's_sign": {"agree": 4, "disagree": 0}, "on_each_pair's_order": {"agree": 6, "disagree": 0}}}, "binding_to_the_vacancy_eV": {"count": 3, "mean": {"r²SCAN": 0.17, "PBEsol": 0.11, "RPBE": 0.18}, "r²SCAN's_range": [-0.18, 0.74], "r²SCAN's_standard_error": 0.29, "methods'_agreement_beyond_0.05_eV": {"on_each_member's_sign": {"agree": 2, "disagree": 0, "too_close_to_tell": 1}, "on_each_pair's_order": {"agree": 3, "disagree": 0}}}, "barrier_eV": {"count": 3, "mean": {"r²SCAN": 0.34, "PBEsol": 0.34, "RPBE": 0.33}, "r²SCAN's_range": [0.17, 0.65], "r²SCAN's_standard_error": 0.16, "methods'_agreement_beyond_0.05_eV": {"on_each_member's_sign": {"agree": 3, "disagree": 0}, "on_each_pair's_order": {"agree": 2, "disagree": 0, "too_close_to_tell": 1}}}, "activation_over_the_host's_own_atom_eV": {"count": 3, "mean": {"r²SCAN": -1.57, "PBEsol": -1.63, "RPBE": -1.61}, "r²SCAN's_range": [-2.57, -0.4], "r²SCAN's_standard_error": 0.63, "methods'_agreement_beyond_0.05_eV": {"on_each_member's_sign": {"agree": 3, "disagree": 0}, "on_each_pair's_order": {"agree": 3, "disagree": 0}}}}}, "hops": [{"hop": 1, "cell": 1, "between_sites_of": "Nb", "barrier_eV": {"r²SCAN": 0.17, "PBEsol": 0.21, "RPBE": 0.18}, "end_over_start_eV": {"r²SCAN": 0.09, "PBEsol": 0.13, "RPBE": 0.12}, "substitution_energy_eV": {"r²SCAN": 2.15, "PBEsol": 2.44, "RPBE": 2.17}, "binding_to_the_vacancy_eV": {"r²SCAN": 0.74, "PBEsol": 0.7, "RPBE": 0.67}, "activation_over_the_host's_own_atom_eV": {"r²SCAN": -2.57, "PBEsol": -2.58, "RPBE": -2.57}, "barrier_of_the_host's_own_atom_eV": {"r²SCAN": 2.01, "PBEsol": 2.09, "RPBE": 2.08}, "vacancy's_formation_energy_with_no_guest_eV": {"r²SCAN": 2.14, "PBEsol": 2.45, "RPBE": 1.7}, "log10_of_the_hop's_rate_per_s": {"100 °C": {"r²SCAN": 10.6, "PBEsol": 10.0, "RPBE": 10.5, "spread": 0.6}, "400 °C": {"r²SCAN": 11.9, "PBEsol": 11.5, "RPBE": 11.8, "spread": 0.4}}, "in_r²SCAN": {"with_no_vacancy": {"distance_from_the_site_Å": 0.1, "neighbours": {"N": {"count": 5, "shortest_Å": 2.26, "mean_Å": 2.3}, "Nb": {"count": 11, "shortest_Å": 2.87, "mean_Å": 3.12}}, "charge_e": 0.81, "volume_Å³": 6.4, "moment_μB": 0.0}, "at_the_start": {"neighbours": {"N": {"count": 5, "shortest_Å": 2.2, "mean_Å": 2.35}, "Nb": {"count": 10, "shortest_Å": 3.07, "mean_Å": 3.22}}, "charge_e": 0.84, "volume_Å³": 7.3, "moment_μB": 0.0, "atoms_near": "N 0.80 1.02 1.77; N 0.48 -2.11 -0.67; N -0.76 2.14 -0.61; N -1.11 -0.33 -2.16; N -1.15 -1.03 1.96; Nb 0.92 -1.02 -2.75; Nb 0.64 1.94 -2.29; Nb 0.67 2.89 0.83; Nb -0.54 -2.82 1.13; N 2.33 0.35 -2.10; Nb -0.82 0.84 2.96; Nb -1.58 -2.33 -1.50; Nb -2.51 1.99 0.70; Nb -3.05 -0.87 1.01; N 2.18 2.51 -0.54; Nb 2.30 -2.50 0.19; Nb -2.29 1.63 -2.13; N -3.49 0.43 -0.62"}, "at_the_top": {"neighbours": {"N": {"count": 5, "shortest_Å": 2.13, "mean_Å": 2.47}, "Nb": {"count": 8, "shortest_Å": 2.94, "mean_Å": 3.29}}, "charge_e": 0.84, "volume_Å³": 7.7, "moment_μB": 0.0, "atoms_near": "N -0.18 0.97 1.89; N -0.45 -2.18 -0.58; N 1.37 0.26 -2.04; N -1.71 2.03 -0.53; N 1.20 2.40 -0.46; Nb -0.34 1.87 -2.24; Nb -0.05 -1.10 -2.74; N 2.74 -1.15 0.16; N -2.05 -0.40 -2.12; Nb 1.35 -2.65 0.28; Nb -0.31 2.83 0.92; N -2.11 -1.09 2.03; Nb -1.50 -2.86 1.20; N 2.90 1.07 1.75; Nb -1.78 0.76 3.03"}, "moving_most_across_the_top": "the guest", "at_the_end": {"neighbours": {"N": {"count": 6, "shortest_Å": 2.17, "mean_Å": 2.43}, "Nb": {"count": 9, "shortest_Å": 2.86, "mean_Å": 3.24}}, "charge_e": 0.84, "volume_Å³": 7.3, "moment_μB": 0.0}, "jump_Å": 1.77, "neighbours_left_behind": 9, "other_atoms_that_moved_over_1_Å": [], "band": [[0.0, 0.0], [0.2, 0.02], [0.5, 0.1], [0.6, 0.13], [0.9, 0.19], [1.0, 0.19], [1.1, 0.18], [1.3, 0.15], [1.5, 0.11], [1.6, 0.09], [1.8, 0.08]], "moved_with_spin": false, "rise_in_the_cell's_pressure_from_start_to_top_GPa": -0.03, "estimated_change_at_a_relaxed_volume_eV": {"barrier": 0.0}}}, {"hop": 2, "cell": 1, "between_sites_of": "Nb", "barrier_eV": {"r²SCAN": 0.19, "PBEsol": 0.19, "RPBE": 0.23}, "end_over_start_eV": {"r²SCAN": -0.57, "PBEsol": -0.51, "RPBE": -0.52}, "substitution_energy_eV": {"r²SCAN": 1.25, "PBEsol": 1.75, "RPBE": 1.43}, "binding_to_the_vacancy_eV": {"r²SCAN": -0.18, "PBEsol": -0.26, "RPBE": -0.13}, "activation_over_the_host's_own_atom_eV": {"r²SCAN": -0.4, "PBEsol": -0.45, "RPBE": -0.54}, "barrier_of_the_host's_own_atom_eV": {"r²SCAN": 0.76, "PBEsol": 0.9, "RPBE": 0.91}, "vacancy's_formation_energy_with_no_guest_eV": {"r²SCAN": 1.62, "PBEsol": 2.1, "RPBE": 1.29}, "log10_of_the_hop's_rate_per_s": {"100 °C": {"r²SCAN": 10.4, "PBEsol": 10.3, "RPBE": 9.7, "spread": 0.7}, "400 °C": {"r²SCAN": 11.7, "PBEsol": 11.7, "RPBE": 11.4, "spread": 0.3}}, "in_r²SCAN": {"with_no_vacancy": {"distance_from_the_site_Å": 0.1, "neighbours": {"N": {"count": 6, "shortest_Å": 2.16, "mean_Å": 2.38}, "Nb": {"count": 10, "shortest_Å": 2.83, "mean_Å": 3.04}}, "charge_e": 0.81, "volume_Å³": 6.5, "moment_μB": 0.0}, "at_the_start": {"neighbours": {"N": {"count": 5, "shortest_Å": 2.15, "mean_Å": 2.3}, "Nb": {"count": 10, "shortest_Å": 2.84, "mean_Å": 3.14}}, "charge_e": 0.81, "volume_Å³": 6.6, "moment_μB": 0.0, "atoms_near": "N -1.10 -0.33 -1.81; N -1.77 -0.51 1.13; N 2.15 -0.08 0.90; N 1.00 2.01 -0.65; N 1.67 -0.72 -1.74; Nb 0.30 1.18 -2.57; Nb -1.26 0.95 2.46; Nb 1.53 1.94 1.59; N -1.40 2.43 0.92; Nb 2.31 -1.99 -0.14; Nb 1.35 -0.99 2.56; Nb -2.55 -1.61 -0.54; N 0.72 -2.65 1.43; Nb 2.86 0.96 -0.77; Nb 0.09 -2.06 -2.43; Nb -1.35 -2.05 2.54; N 0.78 0.94 3.38"}, "at_the_top": {"neighbours": {"N": {"count": 4, "shortest_Å": 2.09, "mean_Å": 2.17}, "Nb": {"count": 10, "shortest_Å": 2.76, "mean_Å": 3.3}}, "charge_e": 0.82, "volume_Å³": 6.8, "moment_μB": 0.0, "atoms_near": "N -0.40 -1.13 -1.71; N -1.09 -1.24 1.36; N -0.76 1.79 1.08; N 1.69 1.35 -0.52; Nb 1.13 0.46 -2.48; Nb -0.59 0.32 2.70; N -0.40 1.91 -2.27; Nb 2.22 1.21 1.67; N 2.78 -0.78 0.97; Nb -1.86 -2.38 -0.40; Nb 0.21 3.01 -0.62; N 2.37 -1.36 -1.70; N -3.21 -0.78 -0.32; Nb -2.78 1.88 1.30"}, "moving_most_across_the_top": "the guest", "at_the_end": {"neighbours": {"N": {"count": 6, "shortest_Å": 2.19, "mean_Å": 2.33}, "Nb": {"count": 9, "shortest_Å": 2.91, "mean_Å": 3.08}}, "charge_e": 0.83, "volume_Å³": 6.5, "moment_μB": 0.0}, "jump_Å": 2.53, "neighbours_left_behind": 9, "other_atoms_that_moved_over_1_Å": [], "band": [[0.0, 0.0], [0.3, 0.05], [0.7, 0.16], [1.0, 0.2], [1.2, 0.18], [1.6, 0.03], [1.9, -0.19], [2.2, -0.43], [2.5, -0.56], [2.5, -0.58]], "moved_with_spin": false, "rise_in_the_cell's_pressure_from_start_to_top_GPa": -0.17, "estimated_change_at_a_relaxed_volume_eV": {"barrier": 0.0}}}, {"hop": 3, "cell": 2, "between_sites_of": "Nb", "barrier_eV": {"r²SCAN": 0.65, "PBEsol": 0.6, "RPBE": 0.56}, "end_over_start_eV": {"r²SCAN": 0.21, "PBEsol": 0.2, "RPBE": 0.17}, "substitution_energy_eV": {"r²SCAN": 0.91, "PBEsol": 1.25, "RPBE": 0.9}, "binding_to_the_vacancy_eV": {"r²SCAN": -0.05, "PBEsol": -0.11, "RPBE": 0.0}, "activation_over_the_host's_own_atom_eV": {"r²SCAN": -1.73, "PBEsol": -1.87, "RPBE": -1.71}, "barrier_of_the_host's_own_atom_eV": {"r²SCAN": 2.43, "PBEsol": 2.58, "RPBE": 2.27}, "vacancy's_formation_energy_with_no_guest_eV": {"r²SCAN": 0.37, "PBEsol": 0.47, "RPBE": -0.12}, "log10_of_the_hop's_rate_per_s": {"100 °C": {"r²SCAN": 4.1, "PBEsol": 4.8, "RPBE": 5.3, "spread": 1.2}, "400 °C": {"r²SCAN": 8.3, "PBEsol": 8.7, "RPBE": 8.9, "spread": 0.6}}, "in_r²SCAN": {"with_no_vacancy": {"distance_from_the_site_Å": 0.2, "neighbours": {"N": {"count": 6, "shortest_Å": 2.27, "mean_Å": 2.36}, "Nb": {"count": 13, "shortest_Å": 2.99, "mean_Å": 3.31}}, "charge_e": 0.83, "volume_Å³": 6.7, "moment_μB": 0.0}, "at_the_start": {"neighbours": {"N": {"count": 6, "shortest_Å": 2.29, "mean_Å": 2.42}, "Nb": {"count": 12, "shortest_Å": 3.08, "mean_Å": 3.35}}, "charge_e": 0.84, "volume_Å³": 7.2, "moment_μB": 0.0, "atoms_near": "N -1.55 1.17 1.21; N 1.62 1.27 -1.08; N -1.87 -0.95 -1.04; N 0.80 -2.18 -0.39; N 1.51 0.20 1.82; N -1.06 -1.82 1.87; Nb -0.70 -2.49 -1.69; Nb 2.44 1.81 0.72; Nb -3.03 0.73 -0.16; Nb 0.08 1.64 2.68; Nb 2.47 -1.64 1.13; Nb 0.50 -1.21 3.14; Nb -1.93 0.18 -2.81; Nb 0.86 1.14 -3.15; Nb 3.21 -0.10 -1.34; Nb -2.71 -2.23 0.47; N -2.30 1.97 -1.86"}, "at_the_top": {"neighbours": {"N": {"count": 4, "shortest_Å": 2.16, "mean_Å": 2.4}, "Nb": {"count": 7, "shortest_Å": 2.95, "mean_Å": 3.22}}, "charge_e": 0.84, "volume_Å³": 8.0, "moment_μB": 0.0, "atoms_near": "N 2.04 0.02 -0.69; N -1.34 -0.12 1.70; N -1.97 0.71 -1.40; N -1.57 -2.17 -0.58; Nb -2.89 -0.57 0.22; Nb 1.20 -0.12 -2.78; N 1.80 -1.05 2.23; Nb 2.78 0.53 1.18; Nb -1.63 -1.08 -2.38; Nb 0.38 0.37 3.12; N 1.49 1.96 2.05; N 0.96 2.03 -2.33; N -1.37 2.89 1.04; Nb -2.64 2.30 -0.41; N 1.13 -3.41 0.07"}, "moving_most_across_the_top": "the guest", "at_the_end": {"neighbours": {"N": {"count": 6, "shortest_Å": 2.29, "mean_Å": 2.48}, "Nb": {"count": 12, "shortest_Å": 3.03, "mean_Å": 3.35}}, "charge_e": 0.85, "volume_Å³": 7.5, "moment_μB": 0.0}, "jump_Å": 2.56, "neighbours_left_behind": 11, "other_atoms_that_moved_over_1_Å": [], "band": [[0.0, 0.0], [0.3, 0.11], [0.6, 0.33], [1.0, 0.57], [1.4, 0.67], [1.6, 0.62], [2.0, 0.44], [2.3, 0.27], [2.6, 0.21]], "moved_with_spin": false, "rise_in_the_cell's_pressure_from_start_to_top_GPa": 0.13, "estimated_change_at_a_relaxed_volume_eV": {"barrier": 0.0}}}, {"hop": 4, "cell": 3, "between_sites_of": "Nb", "no_barrier": "From both sites the guest relaxed to within 1 Å of one place, so it makes no hop between them.", "no_binding": "The guest's places with and without the vacancy are 1.3 Å apart, so the difference between two sites might count as binding.", "doubts": ["At the start, the guest lies over 1 Å from its place in the hop of the host's own atom."], "substitution_energy_eV": {"r²SCAN": 1.56, "PBEsol": 2.12, "RPBE": 1.64}, "barrier_of_the_host's_own_atom_eV": {"r²SCAN": 0.47, "PBEsol": 0.57, "RPBE": 0.51}, "vacancy's_formation_energy_with_no_guest_eV": {"r²SCAN": 1.53, "PBEsol": 1.88, "RPBE": 1.11}, "in_r²SCAN": {"with_no_vacancy": {"distance_from_the_site_Å": 0.1, "neighbours": {"N": {"count": 5, "shortest_Å": 2.23, "mean_Å": 2.32}, "Nb": {"count": 8, "shortest_Å": 2.78, "mean_Å": 3.02}}, "charge_e": 0.8, "volume_Å³": 6.7, "moment_μB": 0.0}, "at_the_start": {"neighbours": {"N": {"count": 4, "shortest_Å": 2.26, "mean_Å": 2.36}, "Nb": {"count": 11, "shortest_Å": 2.86, "mean_Å": 3.43}}, "charge_e": 0.83, "volume_Å³": 7.8, "moment_μB": 0.0, "atoms_near": "N 0.58 -1.61 1.47; N 0.56 -0.77 -2.10; N 1.31 1.89 0.75; N -1.12 1.00 1.97; Nb 0.22 -0.27 2.84; N -2.80 0.83 -0.17; Nb -1.95 1.10 -2.06; Nb 0.23 3.10 -0.50; Nb -1.03 -1.90 -2.39; N -2.23 -2.06 1.50; Nb 1.30 1.48 -2.78"}}}], "run_times": ["r²SCAN relaxations and elastic bands in our DFT code, for a hop into a vacancy, 3 runs (111 atoms): 34 to 56 s each on one H200.", "searches for lower electronic states, and single points in r²SCAN, PBEsol and RPBE, in our DFT code, 7 runs (111 to 112 atoms): 28 to 86 s each on one H200.", "a search for paths on the learned potential PET-MAD-S 1.6, 4 runs (111 atoms): 312 to 723 s each on 4 vCPUs (Intel Xeon).", "r²SCAN relaxations and elastic bands in our DFT code, for a hop into a vacancy, 5 runs (111 atoms): 16 to 35 s each on one H100.", "searches for lower electronic states, and single points in r²SCAN, PBEsol and RPBE, in our DFT code, 8 runs (111 to 112 atoms): 32 to 103 s each on one H100.", "r²SCAN relaxations in our DFT code, of a guest on the host's site, 4 runs (112 atoms): 146 to 513 s each on 8 vCPUs (AMD EPYC, Intel Xeon).", "r²SCAN relaxation of an element's crystal in our DFT code, 2 runs (1 atoms): 8 to 9 s each on 8 vCPUs (AMD EPYC).", "PBEsol relaxation of an element's crystal in our DFT code, 2 runs (1 atoms): 6 to 7 s each on 8 vCPUs (AMD EPYC).", "RPBE relaxation of an element's crystal in our DFT code, 2 runs (1 atoms): 6 to 7 s each on 8 vCPUs (AMD EPYC)."]}